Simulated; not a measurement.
{"material": "amorphous SiO₂/largely crystalline HfO₂ with an oxide layer of 75% Ga and 25% Pr", "family": "dipole layers between amorphous silica and largely crystalline hafnia", "design": {"dopant": "Ga", "codopant": "Pr", "share": 25}, "added_cations_1e14_per_cm2": {"Ga": 5.44, "Pr": 1.81}, "method": "Learned potentials made this structure. NEP89 quenched the two films, and PET-MAD relaxed them, and then, with every mass set to 25 u, melted the middle of the stack at 5000 K, held it at 3200 K for 4.5 ps, cooled it to 1400 K in 9 ps and then to 100 K, and relaxed it. r²SCAN in our DFT code at 500 eV (PAW, Γ point, dipole correction) then relaxed it for up to 12 steps, towards 0.12 eV/Å. Atoms tagged 0 stayed where the potentials put them, and those tagged 2 moved as one body. The undoped stacks' and crystalline oxides' values were calculated beforehand in our DFT code, with the same PAW files. A threshold shift is the vacuum step of a blank, which is the same stack with a layer of HfO₂, less this stack's. The learned potential is poor for open 4f shells, so it melted La in place of Pr, and only the DFT relaxation tells the two apart. There Pr is trivalent, with its 4f electrons held in the core, so their levels are left out of the gap.", "check_against_measurements": "This method missed its check: for six elements, differences between mean shifts were 0.32 V off, where 0.25 was allowed and predicting no change gives 0.44. That supports a large change's direction, and not its size. The other quantities are unchecked. No measured shift was compared for Ga. No measured shift was compared for Pr.", "limits": "There is no silicon channel, gate metal or fixed charge, and the layer was put at the interface by hand. The potentials have no explicit long-range electrostatics. PET-MAD's energies favour large dipoles more than r²SCAN's do, so it probably exaggerates differences between layers. The slab's free faces can set its gap. The melt's height is fixed by an assumed volume for each oxide, which the added thickness mostly repeats.", "note": "This is one small glass. Its step scatters from glass to glass by 0.6 to 1.2 V, depending on the layer, so only the mean of many is a prediction. A state's shares are as our DFT code divides it among the atoms, and another division would give other shares.", "caution": "Some of these results are doubtful; see the notes after them.", "zero_of_the_shifts": "The blank only adds HfO₂ to HfO₂, which should shift nothing, yet its vacuum step lies 0.26 ± 0.05 V from that of the stack with no layer, for an unknown cause. So the zero of these shifts is unsure by about that much, and those from the blank were mostly more negative than the measured ones. This layer's mean shift is negative from the blank and positive from the stack with no layer, so the calculation doesn't show which way it moves a threshold.", "threshold_shift_of_all_cells_V": {"mean": -0.034, "standard_error": 0.068, "cells": 127, "mean_from_the_stack_with_no_layer": 0.227}, "r2SCAN": {"vacuum_step_hafnia_less_silica_eV": -0.707, "slab_gap_eV": 4.223, "highest_filled_state_shares": {"Si": 0.0, "O": 0.94, "Hf": 0.05, "Pr": 0.01, "Ga": 0.0}, "lowest_empty_state_shares": {"Si": 0.02, "O": 0.55, "Hf": 0.15, "Pr": 0.03, "Ga": 0.25}, "threshold_shift_V": -0.833, "largest_force_left_eV_per_angstrom": 0.079, "dopants": {"Ga": {"effective_coordination_number": 3.96, "oxygen_bond_angstrom": 1.858, "share_of_its_oxygens_on_Si": 0.25, "share_of_its_oxygens_on_Hf": 0.65}, "Pr": {"effective_coordination_number": 3.85, "oxygen_bond_angstrom": 2.331, "share_of_its_oxygens_on_Si": 0.25, "share_of_its_oxygens_on_Hf": 0.62}}, "Si_O_Si_bridges": 42, "oxygens_on_one_Si": 12, "O_O_bonds": 0}, "structure_from_the_learned_potentials": {"cell_angstrom": [10.5, 10.5, 29.0], "elements": "Si O Si O O O O Si Si Si O Si Si O O O O O Si O O O Si Si O O Si O O Si Si O Si O O O O O Si O O Si O O O O O Si Si O O O O Si Si O O O O O O Si Si O O O O Si O Si O O O Hf Hf O Hf Hf O Hf Hf O O O O O O O O O Hf Hf Hf O O O O O O O Hf Hf Hf Hf O O O O Hf O O O Hf O O Hf O O O O O Hf O O O O O Hf O O O O Hf O Hf Hf Hf Hf O O O O O Hf Pr O O O O O O O O O O Ga Ga O Ga Ga O Ga Ga Pr", "tags": "11111001000011011001110101010110000100111000010100101100000111001011101122211121121121111122211112121112121211111212221211212212111211111211122111111111111111111111", "positions_angstrom": [[6.33, 6.856, 9.658], [10.153, 8.31, 12.678], [1.572, 4.621, 10.697], [9.992, 5.299, 14.575], [7.226, 0.388, 9.804], [4.228, 0.771, 6.013], [3.615, 0.023, 8.368], [9.829, 6.204, 9.988], [8.544, 1.323, 6.129], [1.654, 8.799, 6.633], [7.317, 7.693, 6.11], [6.32, 3.353, 6.165], [6.487, 6.067, 12.667], [7.238, 3.075, 9.966], [10.498, 6.438, 8.554], [6.56, 5.963, 11.022], [9.074, 4.819, 9.971], [3.289, 8.769, 6.464], [4.272, 9.977, 6.983], [6.527, 8.416, 9.936], [0.274, 1.106, 12.236], [5.034, 6.617, 13.135], [1.027, 1.058, 5.844], [5.836, 2.951, 9.212], [3.034, 5.487, 8.03], [4.814, 1.939, 9.936], [7.544, 6.204, 6.753], [8.957, 7.388, 10.629], [8.376, 9.32, 7.993], [4.748, 1.358, 11.476], [8.655, 3.397, 10.61], [3.107, 3.1, 7.139], [0.102, 6.146, 6.974], [7.594, 2.522, 5.58], [7.888, 10.376, 5.713], [9.794, 2.358, 10.096], [9.104, 5.886, 6.446], [1.35, 9.315, 8.175], [3.351, 0.0, 16.261], [9.774, 10.374, 9.923], [0.728, 6.083, 10.847], [2.081, 4.222, 7.674], [1.308, 1.248, 7.45], [0.946, 4.78, 6.667], [2.177, 1.953, 5.066], [1.014, 3.855, 11.96], [8.712, 1.345, 7.773], [6.651, 9.749, 10.818], [7.343, 9.203, 6.713], [6.665, 4.953, 6.172], [5.885, 2.157, 12.282], [1.139, 9.95, 5.586], [5.233, 10.269, 11.385], [3.966, 5.471, 9.346], [8.544, 0.18, 8.897], [5.803, 9.532, 7.105], [6.145, 2.661, 7.644], [0.892, 7.412, 6.325], [7.179, 6.339, 8.332], [8.68, 3.447, 12.207], [1.462, 3.907, 9.201], [0.111, 1.087, 10.659], [2.012, 0.276, 8.561], [4.918, 3.121, 5.328], [3.102, 5.229, 10.722], [10.025, 1.533, 5.484], [1.622, 0.754, 10.038], [8.679, 8.066, 12.14], [5.12, 4.39, 9.209], [3.613, 2.255, 5.839], [4.715, 6.884, 9.392], [7.767, 9.404, 11.948], [2.273, 9.665, 22.085], [9.279, 7.993, 23.215], [0.54, 5.557, 21.607], [2.392, 1.679, 19.234], [9.286, 2.691, 21.043], [10.123, 3.613, 13.547], [9.288, 4.567, 22.112], [3.703, 5.735, 14.379], [5.962, 8.047, 19.456], [7.529, 6.748, 23.343], [9.05, 2.521, 15.132], [7.588, 1.109, 20.781], [5.777, 1.601, 22.789], [1.989, 4.941, 15.596], [6.09, 7.434, 17.677], [0.547, 3.62, 20.603], [3.844, 3.637, 17.231], [5.687, 2.076, 19.01], [4.02, 0.266, 22.622], [7.521, 0.265, 22.634], [5.776, 8.002, 23.209], [3.824, 8.864, 19.48], [4.026, 3.643, 20.638], [9.527, 10.314, 17.708], [0.49, 6.319, 19.71], [4.031, 9.188, 23.925], [9.152, 7.421, 17.182], [9.279, 1.597, 22.805], [0.687, 0.609, 18.7], [2.22, 2.954, 15.959], [4.053, 0.349, 18.983], [4.039, 5.56, 21.605], [3.951, 6.131, 19.46], [2.278, 1.601, 22.787], [7.61, 6.344, 19.665], [2.268, 7.094, 21.408], [9.175, 3.016, 17.154], [4.176, 1.09, 20.854], [5.944, 10.035, 18.95], [3.537, 9.051, 15.627], [2.29, 2.68, 21.03], [5.79, 4.574, 22.102], [0.7, 2.282, 17.106], [0.518, 0.263, 22.632], [5.77, 7.094, 21.403], [4.029, 6.746, 23.346], [6.195, 2.08, 15.098], [0.525, 9.183, 23.934], [7.175, 4.019, 17.1], [7.776, 0.379, 18.88], [7.518, 9.186, 23.934], [3.983, 3.789, 14.202], [2.288, 4.571, 22.104], [0.53, 6.742, 23.352], [7.545, 3.655, 20.591], [7.544, 5.558, 21.605], [0.678, 8.99, 19.277], [9.86, 4.847, 17.288], [1.21, 2.589, 14.242], [5.778, 9.666, 22.073], [5.707, 2.638, 17.098], [9.313, 2.021, 18.989], [0.408, 6.115, 16.182], [9.282, 7.442, 19.322], [5.786, 2.703, 21.017], [2.275, 7.997, 23.214], [2.852, 1.122, 15.219], [4.611, 0.736, 17.003], [0.411, 1.007, 20.744], [9.282, 7.09, 21.407], [9.273, 9.661, 22.088], [2.16, 7.63, 19.367], [7.128, 6.169, 16.245], [1.956, 9.785, 13.334], [2.275, 7.062, 13.709], [0.508, 8.221, 15.688], [4.646, 5.961, 16.093], [7.986, 8.947, 19.562], [7.521, 1.436, 17.136], [7.76, 7.045, 13.054], [6.677, 4.767, 13.642], [2.349, 10.34, 17.569], [2.107, 6.616, 17.566], [3.688, 5.545, 17.657], [5.668, 3.19, 13.709], [8.288, 9.865, 15.144], [1.912, 1.15, 13.225], [7.794, 1.096, 15.257], [3.313, 1.498, 12.136], [9.464, 9.101, 16.303], [2.022, 8.601, 14.721], [1.617, 8.252, 11.726]]}, "structure_after_r2SCAN": {"cell_angstrom": [10.5, 10.5, 29.0], "elements": "Si O Si O O O O Si Si Si O Si Si O O O O O Si O O O Si Si O O Si O O Si Si O Si O O O O O Si O O Si O O O O O Si Si O O O O Si Si O O O O O O Si Si O O O O Si O Si O O O Hf Hf O Hf Hf O Hf Hf O O O O O O O O O Hf Hf Hf O O O O O O O Hf Hf Hf Hf O O O O Hf O O O Hf O O Hf O O O O O Hf O O O O O Hf O O O O Hf O Hf Hf Hf Hf O O O O O Hf Pr O O O O O O O O O O Ga Ga O Ga Ga O Ga Ga Pr", "tags": "11111001000011011001110101010110000100111000010100101100000111001011101122211121121121111122211112121112121211111212221211212212111211111211122111111111111111111111", "positions_angstrom": [[6.382, 6.864, 9.658], [10.292, 8.36, 12.72], [1.668, 4.622, 10.65], [10.373, 5.314, 14.551], [7.246, 0.388, 9.82], [4.228, 0.771, 6.013], [3.615, 0.023, 8.368], [9.912, 6.234, 10.019], [8.544, 1.323, 6.129], [1.654, 8.799, 6.633], [7.317, 7.693, 6.11], [6.32, 3.353, 6.165], [6.672, 6.116, 12.584], [7.33, 3.13, 9.984], [10.498, 6.438, 8.554], [6.746, 5.946, 10.961], [9.167, 4.848, 10.068], [3.289, 8.769, 6.464], [4.272, 9.977, 6.983], [6.598, 8.408, 9.974], [0.383, 1.114, 12.261], [5.219, 6.712, 12.925], [1.027, 1.058, 5.844], [5.932, 2.977, 9.218], [3.034, 5.487, 8.03], [4.93, 1.939, 9.911], [7.544, 6.204, 6.753], [9.096, 7.454, 10.648], [8.376, 9.32, 7.993], [4.874, 1.357, 11.444], [8.743, 3.419, 10.686], [3.107, 3.1, 7.139], [0.102, 6.146, 6.974], [7.594, 2.522, 5.58], [7.888, 10.376, 5.713], [9.851, 2.369, 10.142], [9.104, 5.886, 6.446], [1.35, 9.315, 8.175], [4.028, 0.041, 16.096], [9.78, 10.4, 9.926], [0.841, 6.086, 10.823], [2.081, 4.222, 7.674], [1.308, 1.248, 7.45], [0.946, 4.78, 6.667], [2.177, 1.953, 5.066], [1.185, 3.83, 11.91], [8.712, 1.345, 7.773], [6.719, 9.743, 10.851], [7.343, 9.203, 6.713], [6.665, 4.953, 6.172], [6.068, 2.09, 12.226], [1.139, 9.95, 5.586], [5.293, 10.25, 11.4], [4.028, 5.474, 9.304], [8.544, 0.18, 8.897], [5.803, 9.532, 7.105], [6.145, 2.661, 7.644], [0.892, 7.412, 6.325], [7.179, 6.339, 8.332], [8.844, 3.459, 12.29], [1.483, 3.895, 9.185], [0.149, 1.077, 10.684], [2.012, 0.276, 8.561], [4.918, 3.121, 5.328], [3.19, 5.219, 10.686], [10.025, 1.533, 5.484], [1.642, 0.762, 10.033], [8.834, 8.13, 12.153], [5.193, 4.409, 9.189], [3.613, 2.255, 5.839], [4.767, 6.891, 9.392], [7.857, 9.424, 11.968], [3.032, 9.628, 21.927], [10.038, 7.957, 23.057], [1.299, 5.52, 21.449], [3.123, 1.649, 19.06], [10.05, 2.66, 20.902], [10.438, 3.601, 13.528], [10.047, 4.531, 21.955], [4.143, 5.685, 14.305], [6.682, 7.997, 19.288], [8.289, 6.712, 23.185], [9.586, 2.488, 15.075], [8.315, 1.07, 20.636], [6.536, 1.565, 22.632], [2.489, 4.93, 15.452], [6.756, 7.322, 17.541], [1.309, 3.588, 20.447], [4.493, 3.663, 17.085], [6.406, 2.046, 18.88], [4.779, 0.229, 22.464], [8.28, 0.229, 22.476], [6.535, 7.965, 23.051], [4.548, 8.84, 19.36], [4.786, 3.615, 20.484], [10.192, 10.295, 17.582], [1.231, 6.299, 19.552], [4.79, 9.151, 23.767], [9.746, 7.364, 17.015], [10.039, 1.561, 22.648], [1.401, 0.594, 18.537], [2.835, 2.954, 15.778], [4.781, 0.301, 18.829], [4.799, 5.524, 21.448], [4.666, 6.109, 19.307], [3.038, 1.565, 22.63], [8.357, 6.293, 19.526], [3.027, 7.058, 21.251], [9.847, 3.009, 17.08], [4.909, 1.059, 20.694], [6.657, 9.974, 18.699], [4.242, 9.118, 15.393], [3.057, 2.64, 20.869], [6.549, 4.537, 21.944], [1.336, 2.231, 16.972], [1.278, 0.227, 22.474], [6.529, 7.057, 21.245], [4.788, 6.71, 23.188], [6.783, 2.102, 14.988], [1.284, 9.147, 23.776], [7.822, 4.052, 16.93], [8.464, 0.339, 18.749], [8.278, 9.15, 23.776], [4.359, 3.708, 14.175], [3.048, 4.535, 21.946], [1.289, 6.706, 23.194], [8.304, 3.616, 20.446], [8.304, 5.521, 21.447], [1.389, 8.963, 19.113], [10.577, 4.818, 17.242], [1.605, 2.606, 14.182], [6.537, 9.63, 21.915], [6.358, 2.669, 17.001], [10.009, 1.997, 18.864], [0.982, 6.141, 16.084], [9.991, 7.399, 19.178], [6.545, 2.669, 20.879], [3.034, 7.96, 23.056], [3.43, 1.138, 15.087], [5.282, 0.775, 16.838], [1.163, 0.98, 20.586], [10.041, 7.054, 21.249], [10.032, 9.624, 21.93], [2.872, 7.613, 19.213], [7.754, 6.134, 15.961], [2.234, 9.803, 13.316], [2.655, 7.056, 13.743], [1.135, 8.258, 15.668], [5.244, 5.97, 15.889], [8.686, 8.901, 19.423], [8.164, 1.442, 17.034], [7.943, 7.059, 13.05], [6.829, 4.841, 13.596], [3.062, 10.286, 17.415], [2.806, 6.626, 17.395], [4.386, 5.558, 17.518], [6.046, 3.128, 13.651], [8.846, 9.841, 15.057], [2.099, 1.138, 13.143], [8.346, 1.063, 15.183], [3.427, 1.58, 12.025], [10.055, 9.091, 16.188], [2.633, 8.667, 14.701], [1.805, 8.118, 11.856]]}, "notes_on_the_results": {"known_limit": "Where our DFT code holds a lanthanide's 4f shell in the core, it uses pslibrary's PAW files with an added f projector. That projector was set by agreement with VASP, so a repeat in VASP isn't wholly independent. "}, "run_times": ["melt and quench of 2 cells with the learned potential PET-MAD, 64 runs (164 atoms): 2,189 to 5,315 s each on 4 vCPUs (AMD EPYC, Intel Xeon).", "r²SCAN relaxation in our DFT code, 127 runs (164 atoms): 112 to 1,288 s each on 16 vCPUs (AMD EPYC, Intel Xeon).", "HSE06 single point in our DFT code, 4 runs (164 atoms): 423 to 804 s each on 16 vCPUs (AMD EPYC, Intel Xeon).", "r²SCAN relaxation in our DFT code (164 atoms): 599 s on 16 vCPUs (AMD EPYC)."]}